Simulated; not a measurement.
{"formula": "K2VS2F", "space_group": "P-3m1", "property": "effective masses", "method": {"name": "r²SCAN without spin–orbit coupling or phonons, as the bare bands' conductivity masses, averaged over each edge's carriers at 300 K", "program": "The DFT code and BoltzTraP2 26.3.1", "known_error": "Our tests don't cover masses that fail their checks, or that are from a gap under 0.1 eV."}, "notes": ["Carrier masses, by BoltzTraP2 on the DFT code's bands in r²SCAN without spin–orbit coupling, whose gap is 0.09 eV. They are averaged over the carriers in all of a band edge's valleys at 300 K, with one relaxation time, and over magnetic domains. Below, k is in the reciprocal axes of the conventional cell. The figures in these notes are only a guide, and aren't given as values.", "Values are capped at 50 mₑ. A heavier mass is only rough, and the interpolation's noise can make it far too light.", "The remaining notes are on the crystal's structure and ground state.", "r²SCAN can choose the wrong magnetic order, or give one to a crystal that really has none."], "caution": "Some of these results are doubtful; see the notes after them.", "values": {"electron_mass_mₑ": null, "hole_mass_mₑ": null}, "structure": {"cell": {"a": 3.693, "c": 20.429}, "sites": [["K", "1a", 0, 0, 0], ["K", "1b", 0, 0, 0.5], ["K", "2d", "1/3", "2/3", 0.1534], ["V", "2d", "1/3", "2/3", 0.6733], ["S", "2c", 0, 0, 0.2637], ["S", "2d", "1/3", "2/3", 0.3896], ["F", "2d", "1/3", "2/3", 0.9234]], "relaxed_in": "r²SCAN", "starting_structure": "a calculated one, made by putting other elements into a structure from the Materials Project or the Crystallography Open Database and relaxing it with the learned potential PET-OMat"}, "ground_state": {"method": "r²SCAN", "program": "dft", "energy_above_hull_meV_per_atom": 34, "magnetic_order": "ferromagnetic", "kind_of_order_is_decided_in_this_method": false}, "notes_on_the_results": {"notes": ["Electrons, whose edge lies at M: 1.78 mₑ in the ab plane and 22000 along c, with a harmonic mean of 2.67. Their density-of-states mass, that of one band with both spins which would hold as many carriers as all their valleys do, is 1.97 mₑ. At the edge's own wavevector, the next band of its spin lies 0.05 eV higher. Among the states within 0.1 eV of the edge, that vertical distance falls to about 0.04 eV. The other spin's edge lies about 0.93 eV higher.", "Holes, whose edge lies at a point near k = (0.21, 0.13, 0.33): 1.40 mₑ in the ab plane and 17000 along c, with a harmonic mean of 2.10. Their density-of-states mass, that of one band with both spins which would hold as many carriers as all their valleys do, is 4.07 mₑ. At the edge's own wavevector, the next band of its spin lies 0.05 eV lower. Among the states within 0.1 eV of the edge, that vertical distance falls to about 0.01 eV. The other spin's edge lies about 0.67 eV lower.", "With a gap under 0.1 eV the masses are unsure, since a slight error in the levels could close it, or change a light mass greatly.", "The remaining notes are on the crystal's structure and ground state.", "The magnetic order is undecided, since the lowest states are too close to rank with confidence.", "A distortion to a lower symmetry strains the crystal by up to 2.4% and shifts atoms by up to 0.02 Å, which is averaged out in the structure that is given.", "Without a U, the gap in r²SCAN of a compound with moments on an open d shell can be several times too narrow."]}, "run_times": {"this_property": ["r²SCAN single point with band energies, 6 runs (12 atoms, 160 k-points, spin-polarised): from 15 s (bands at 1 k-point) to 40 s (bands at 280 k-points) on 16 vCPUs, summing to 2.6 min.", "BoltzTraP2, band interpolation and Boltzmann transport (12 atoms, 6 bands, 573 irreducible k-points): 10 s on 4 vCPUs (AMD EPYC).", "Together these used 42 vCPU-minutes."]}}